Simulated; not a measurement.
{"formula": "Ti6GaN", "space_group": "R-3", "property": "surface energy and work function", "of": {"face": "(1 1 -2 0)", "termination": "Ti, with Ti at 0.33 Å and Ti at 1.31 Å beneath it as cut"}, "method": {"name": "r²SCAN on a slab", "program": "dft", "known_error": "In our r²SCAN tests on four faces of Fe and Ni, work functions were 0.25 to 1.0 eV too low, and Fe's mean surface energy matched measurement; other magnets' are untested."}, "notes": ["The slab was started in the crystal's magnetic order, and no other was tried at the face.", "The surface stress is rough: in our test on one face of a metal, it went from 0.8 to 1.9 N/m with the mesh and the thickness.", "The cut breaks 38.4 Ti–Ti (2.73 to 3.43 Å) and 12.8 Ti–Ga (2.81 Å) bonds per nm², for the two new faces together.", "The slab is bare and stoichiometric. A learned potential (PET-OMat) chose its cut and starting positions, from which r²SCAN relaxed it. A reconstruction may have been missed, and no other thickness was tried."], "caution": "Some of these results are doubtful; see the notes after them.", "values": {"surface_energy_J_per_m2": 2.23, "work_function_eV": 3.6, "tensile_surface_stress_averaged_over_directions_N_per_m": 1.8, "outer_atoms_move_out_from_slab_middle_A": {"Ti": -0.2}}, "structure": {"cell": {"a": 7.777, "c": 6.963}, "sites": [["Ti", "18f", 0.0837, 0.2527, 0.6596], ["Ga", "3a", 0, 0, 0], ["N", "3b", 0, 0, 0.5]], "relaxed_in": "r²SCAN", "starting_structure": "a calculated one from the Alexandria database", "slab": {"atoms": 48, "thickness_A": 11.7, "surface_cell": {"a": 6.46, "b": 10.11, "gamma": 106.7}}}, "ground_state": {"method": "r²SCAN", "program": "dft", "energy_above_hull_meV_per_atom": 66, "magnetic_order": "antiferromagnetic", "kind_of_order_is_decided_in_this_method": false}, "notes_on_the_results": {"notes": ["Those differ slightly, which adds to the error of any difference between the runs, and can by itself fail a check.", "The remaining notes are on the crystal's structure and ground state.", "The magnetic order is undecided, since the lowest states are too close to rank with confidence. DFT often gives a metal weak moments that the real one lacks, so this one's may not be real."]}, "run_times": {"this_property": ["The learned potential PET-OMat, first guess at the structure, which DFT may not use (16 atoms): 9 s on 4 vCPUs (Intel Xeon).", "The learned potential PET-OMat, screening and relaxations of candidate slabs, 4 runs: from 77 s (at most 96 atoms, 1 face) to 4.8 min (at most 96 atoms, 12 faces) on 16 vCPUs (AMD EPYC), summing to 9.2 min.", "r²SCAN relaxation in a fixed cell, with its SCF unconverged (80 atoms, 12 k-points, spin-polarised, cell with vacuum): 25 min on 16 vCPUs (AMD EPYC).", "r²SCAN relaxation in a fixed cell (80 atoms, 12 k-points, spin-polarised, cell with vacuum, 6 steps): 4.4 h on 32 vCPUs (Intel Xeon).", "r²SCAN single point, 2 runs (spin-polarised): 3.6 min (80 atoms, 27 k-points, cell with vacuum) and 5.0 min (16 atoms, 864 k-points) on 16 vCPUs (AMD EPYC).", "r²SCAN single point (16 atoms, 882 k-points, spin-polarised): 6 s on one H100 GPU.", "r²SCAN relaxation in a fixed cell, 2 runs (48 atoms, spin-polarised, cell with vacuum): 6.0 min (24 k-points, 10 steps) and 6.9 min (30 k-points, 6 steps) on 16 vCPUs (Intel Xeon).", "r²SCAN relaxation in a fixed cell (96 atoms, 18 k-points, spin-polarised, cell with vacuum, 6 steps): 17 min on 32 vCPUs (Intel Xeon).", "r²SCAN single point, 5 runs (spin-polarised): from 2.1 min (16 atoms, 918 k-points) to 30 min (96 atoms, 36 k-points, cell with vacuum) on 16 vCPUs (Intel Xeon), summing to 51 min.", "Together these used 179 vCPU-hours and 6 s of an H100.", "These runs were for 4 cuts of its faces together."]}}